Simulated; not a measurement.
{"step": "Si3H8* → SiH3SiH2* + SiH3*", "covered_by": "(Cp)*, 7 in the cell, or 3.9 a nm²", "abbreviations": {"Cp": "cyclopentadienyl, C5H5"}, "face": "C54-TiSi₂(111)", "about": "Part of a network of reactions for the thermal atomic layer deposition of TiSi2 on itself. The slab was cut from the crystal at rev-vdW-DF2's lattice (a = 4.805, b = 8.267, c = 8.541 Å), and is 6.9 Å thick, with its lowest 42% of atoms held and Si outermost. In rev-vdW-DF2 it had the lowest surface energy of 26 endings of 9 low-index faces that aren't polar, each in its smallest cell, at chemical potentials midway between those of the film's equilibria with its two neighbouring solids. In rev-vdW-DF2's tests of this slab with Cl, CO and an adatom, a finer k-mesh than the energies' moved an energy of adsorption by up to 0.01 eV (1.1%), a wider cell (where the site was the same) by 0.006 eV (0.5%), and more held layers by 0.04 eV (3.5%), where the percentages are of those energies' mean size. The film is taken to be this form of the crystal, though it may grow in another, or be amorphous.", "method": "Plane-wave PAW DFT in our DFT code. rev-vdW-DF2 made the structures and vibrations, from starts that learned potentials proposed, and r²SCAN+rVV10, optB88-vdW and RPBE are single points on those structures. optB88-vdW is close kin to rev-vdW-DF2, so their agreement shows little. RPBE has no dispersion, so it binds large fragments too weakly, to the slab and to each other. A star marks what is adsorbed. Energies are electronic, with no zero-point energy unless they say so. PET-MAD ran with D3 dispersion. The slab is Ti32Si64, with its lowest 40 atoms held, in a cell of 1.82 nm² by 27.5 Å, with a dipole correction. Its k-mesh is 2×2 shifted for structures and 2×2 shifted for energies, which are extrapolated from a Gaussian smearing of 0.2 eV. Each energy had a search for lower electronic states. rev-vdW-DF2's also tested for a magnet, and the other methods have spin only where it found one. In a bond or a structure the slab's atoms are marked (s) and the layer's (l), and z is from the slab's highest atom under the layer alone. Atoms count as bonded within 1.22 times the sum of their covalent radii plus 0.1 Å, and hollows of different stacking aren't told apart. Wavenumbers are with the slab held still, so by the reduced mass the stretch of a bond to one of its atoms is too low, by up to about half where that atom is much the lighter. The layer is held still too, so the stretch of a heavy atom's bond to one of its light atoms can be several times too low. The layer's copies are spectators, and whatever the equation names is added to them. Every structure has that same count, which stay whole on the slab but are arranged anew, and its energy is taken against the layer alone, as its own search arranged it, which needn't be the lowest way. What is added can squeeze the spectators into the rest of a small cell, which can cost more than on a wide face at this coverage. Only a metal atom that is added, bare or in a complex, may bond to spectators, and not if one of its ligands is their like. Any other bond to one counts as another species, and so as another step. Whether such a layer would form, or last at a process's temperature, isn't tested here. Each reactant and product is at its lowest found, in a cell of its own with the whole layer. But Si3H8* was sought by landing the free molecule, so a lower form may lie behind a barrier. A path may pass through such a form, and the values still count from the given one.", "the_layer_alone_in_rev-vdW-DF2": {"copies_by_their_bonds": {"C to 1 Si": 6, "C to 1 Si and 1 Ti; H to 1 Ti": 1}}, "search": "The learned potential PET-MAD began 18 scans and 40 guesses with the bonds half made, tried tops in 96 further arrangements of the spectators, and refined the lowest. DFT tried 1 of its lowest paths, and a lower one may exist. Moves between sites, of the spectators too, are taken to be faster than the step.", "known_errors": ["Against 15 barriers of small molecules on Ru, Rh, Ir and NiAl, derived from measurements (three are those of functionals that match molecular beams, one of them RPBE), the mean absolute error was 0.41 eV (46% of the mean size) in rev-vdW-DF2, 0.50 (55%) in r²SCAN+rVV10, 0.35 (39%) in optB88-vdW and 0.16 (18%) in RPBE. On average rev-vdW-DF2 put the 7 from the gas 0.56 eV (77%) too low, the 5 splittings on the surface 0.29 eV (31%) too low and the 3 recombinations 0.28 eV (22%) too high. In rev-vdW-DF2, 29 differences between them of over 0.2 eV (0.87 on average) were 58% off, and 86% had the right sign. So rev-vdW-DF2 missed our pass mark (0.2 eV and 25%, with differences under 50% off and 85% right in sign). RPBE met it. Trends between faces are barely tested. No measured case had a halogen, a precursor or a large ligand, or was on Mo or a silicide.", "That check is of clean faces. Among spectators only two values were checked, water's binding among O on Ru and CO's barrier to burning among O on Rh (with 0.44 of a layer, against the measured 0.5), and the mean absolute error was 0.18 eV (20% of the mean size) in rev-vdW-DF2, 0.33 (37%) in r²SCAN+rVV10, 0.18 (21%) in optB88-vdW and 0.27 (30%) in RPBE. These are too few for a pass.", "A lower arrangement may exist. A fragment that is no step's reactant has seldom had such a start.", "Of 161 random states and tops on covered faces, a search twice as long from another seed found one lower by over 0.1 eV for 29 (18%), by 1.12 eV at most, and only a higher one for 25. It found one for 1 of the 2 that had none.", "In 14 random cases with no spin in the narrower cells, VASP's r²SCAN+rVV10 gave the saddles' heights over their two ends within 0.008 eV of this program's on average (1.0% of their mean size), and 0.04 eV at worst."], "outcome": "The top is a saddle that was converged on DFT's forces, with a negative curvature along its mode. DFT relaxations from its two sides gave the structures before and after it. Those could stop at 0.05 eV/Å, so either may be a shelf and no true minimum. It's the highest point of a path of several stages, not all of which DFT followed.", "top_above_the_reactants_eV": {"covered": {"rev-vdW-DF2": 2.3, "r²SCAN+rVV10": 2.52, "optB88-vdW": 2.43, "RPBE": 3.56, "range": "1.26 eV, 47% of their mean size (0.22 eV without RPBE)"}, "clean": {"rev-vdW-DF2": 0.29, "r²SCAN+rVV10": 0.34, "optB88-vdW": 0.31, "RPBE": 0.31}}, "top_above_the_free_molecule_eV": {"covered": {"rev-vdW-DF2": 1.84, "r²SCAN+rVV10": 2.06, "optB88-vdW": 1.8, "RPBE": 3.89, "range": "2.09 eV, 87% of their mean size (0.26 eV without RPBE)", "signs": "agree"}, "clean": {"rev-vdW-DF2": -0.51, "r²SCAN+rVV10": -0.48, "optB88-vdW": -0.39, "RPBE": 0.73}}, "top_above_the_products_eV": {"covered": {"rev-vdW-DF2": 2.06, "r²SCAN+rVV10": 2.26, "optB88-vdW": 1.99, "RPBE": 2.27, "range": "0.28 eV, 13% of their mean size (0.27 eV without RPBE)"}, "clean": {"rev-vdW-DF2": 0.59, "r²SCAN+rVV10": 0.66, "optB88-vdW": 0.63, "RPBE": 0.79}}, "reaction_energy_eV": {"covered": {"rev-vdW-DF2": 0.23, "r²SCAN+rVV10": 0.26, "optB88-vdW": 0.44, "RPBE": 1.29, "range": "1.06 eV, 191% of their mean size (0.21 eV without RPBE)", "signs": "agree"}, "clean": {"rev-vdW-DF2": -0.29, "r²SCAN+rVV10": -0.32, "optB88-vdW": -0.32, "RPBE": -0.48}}, "rise_of_the_top_from_the_clean_face_eV": {"rev-vdW-DF2": 2.35, "r²SCAN+rVV10": 2.55, "optB88-vdW": 2.2, "RPBE": 3.16, "range": "0.96 eV, 37% of their mean size (0.35 eV without RPBE)", "signs": "agree"}, "rates": {"about": "By transition-state theory, at kT/h over the highest in free energy of the top and the two sides, with no tunnelling, diffusion or count of equivalent paths. Where two fragments meet, a constant is per site, and is to be multiplied by both coverages. The adsorbate's atoms vibrate harmonically on a rigid slab, with imaginary modes and those under 50 cm⁻¹ raised to that, which understates the entropy of what is loosely bound. They leave out the layer's own vibrations and the entropy of its arrangements.", "°C": [200, 300, 400], "forward": {"rev-vdW-DF2_zero_point_change_to_the_top_eV": -0.02, "rev-vdW-DF2_prefactor_over_the_top_at_300_°C_per_s": "8.9e+09", "log10_rate_constant_per_s": {"rev-vdW-DF2": [-14.2, -10.1, -7.2], "r²SCAN+rVV10": [-16.7, -12.1, -8.9], "optB88-vdW": [-15.7, -11.3, -8.2], "RPBE": [-27.7, -21.2, -16.6], "range": [13.5, 11.1, 9.4], "range_without_RPBE": [2.5, 2.0, 1.7]}}, "backward": {"rev-vdW-DF2_zero_point_change_to_the_top_eV": -0.01, "rev-vdW-DF2_prefactor_over_the_top_at_300_°C_per_s": "7.8e+12", "log10_rate_constant_per_s": {"rev-vdW-DF2": [-9.0, -5.2, -2.5], "r²SCAN+rVV10": [-11.1, -6.9, -3.9], "optB88-vdW": [-8.3, -4.6, -1.9], "RPBE": [-11.3, -7.0, -4.0], "range": [3.0, 2.4, 2.1], "range_without_RPBE": [2.8, 2.3, 2.0]}}, "from_the_gas": {"about": "Of an ideal gas that is trapped at every collision, and then either leaves or takes this step, on 15 sites a nm². It assumes a free way to where the path begins, which may be a ready hole in the layer, so the real chance may be orders of magnitude lower.", "collisions_per_site_and_s_at_10_Pa": [8400.0, 7600.0, 7000.0], "log10_chance_per_collision_if_the_way_in_is_free": {"rev-vdW-DF2": [-26.7, -23.2, -20.7], "r²SCAN+rVV10": [-29.1, -25.2, -22.4], "optB88-vdW": [-26.3, -22.9, -20.4], "RPBE": [-48.6, -41.3, -36.1], "range": [22.3, 18.4, 15.7], "range_without_RPBE": [2.8, 2.3, 2.0]}}}, "in_rev-vdW-DF2": {"apart": {"Si3H8*": "it lies clear of the slab", "SiH3SiH2*": "Si to 1 Si and 1 Ti; H to 1 Ti", "SiH3*": "Si to 1 Si and 2 Ti; H to 1 Ti (×2)"}, "along_the_path": {"before": {"eV_against_the_top_on_the_structures_mesh": -0.48, "parting_Si1–Si5_Å": 2.37, "bonded": "Si to 2 Si and 2 Ti; H to 1 Ti (×2)"}, "top": {"eV_against_the_top_on_the_structures_mesh": 0.0, "parting_Si1–Si5_Å": 2.72, "bonded": "Si to 2 Si and 2 Ti; H to 1 Ti (×2); Si to 1 Si"}, "after": {"eV_against_the_top_on_the_structures_mesh": -0.83, "parting_Si1–Si5_Å": 3.61, "bonded": "Si to 2 Si and 3 Ti; H to 1 Ti (×2); Si to 1 Si"}}, "at_the_top": {"bonds_to_the_slab_Å": {"Si1–Si(s)": [2.48, 2.48], "Si1–Ti(s)": [2.5, 2.69], "H2–Ti(s)": [1.91], "H4–Ti(s)": [1.86], "Si5–Si(s)": [2.56]}, "own_bonds_Å": {"Si1–H2": 1.62, "Si1–H3": 1.5, "Si1–H4": 1.7, "Si1–Si5": 2.72, "Si5–H6": 1.5, "Si5–H7": 1.49, "Si5–Si8": 2.37, "Si8–H9": 1.5, "Si8–H10": 1.5, "Si8–H11": 1.5}, "bader_charge_e": -0.53, "bader_charges_e": {"Si1": 1.32, "Si5": 1.19, "Si8": 1.89}, "work_function_eV": {"the_layer_alone": 4.3, "with_it": 4.38}, "wavenumbers_cm-1": "36 60 98 159 193 208 232 241 288 374 402 458 482 581 616 624 649 652 707 833 860 912 925 1091 1236 1350 1432 2072 2126 2136 2143 2152 2174", "to_the_nearest_spectators_Å": ["H6–H(l) 2.00", "H7–C(l) 2.50", "H3–H(l) 2.62"], "structure_Å": "Si1 0.00 0.00 0.52; H2 1.44 -0.61 0.09; H3 0.38 0.42 1.91; H4 -1.63 0.48 0.59; Si5 -0.93 -2.12 1.95; H6 0.29 -2.87 2.38; H7 -2.04 -3.11 1.94; Si8 -1.31 -0.56 3.70; H9 -2.25 -1.09 4.73; H10 0.01 -0.28 4.37; H11 -1.85 0.74 3.20; Ti(s) 1.22 -0.55 -1.81; Ti(s) -1.65 0.55 -1.27; Si(s) -1.07 -1.94 -0.59; Si(s) 0.66 2.26 -0.26; H(l) 2.14 -3.52 1.97; C(l) -1.69 -5.57 2.27; H(l) 0.62 2.65 3.27"}}, "notes": ["Si3H8* is bound differently on the clean face (Si to 1 Si and 1 Ti; H to 1 Si and 1 Ti; H to 1 Ti), so the two faces' values are of unlike states.", "Some of the clean face's values are from a cell of another width.", "In RPBE the reactant lies above the free molecule at this structure, so barriers and rates from that state mean little there."], "doubts": ["Some of these results are doubtful; see the notes after them."], "notes_on_the_results": {"doubts": ["On PET-MAD 17 of 56 starts of Si3H8* broke up, so it may split where it reaches the slab, as most of those starts put it in a ready hole in the layer. Its state is only the lowest that stayed whole.", "In rev-vdW-DF2 2 of 5 starts of Si3H8* on the clean face didn't stay as they were. The lowest of those became SiH3SiHSiH3* + H*, 0.03 eV above the given state, which may be short-lived.", "On PET-MAD 20 of 112 starts of Si3H8* on the clean face broke up, so it may split as it lands. Its state is only the lowest that stayed whole.", "SiH3SiH2*, with the layer, moves an atom of the slab by about 0.76 Å, so it doesn't simply lie on the face as that was cut.", "SiH3*, with the layer, moves an atom of the slab by about 1.3 Å, so it doesn't simply lie on the face as that was cut.", "On a rigid slab the saddle has no imaginary mode, so its lowest one is left out of the rates."]}, "run_times": ["a search for a fragment's layers with the learned potential PET-MAD (216 atoms): 9,488 s on 16 vCPUs (AMD EPYC).", "anneals by molecular dynamics, and relaxations with a learned potential, and not DFT (166 atoms): 108 s on one shared H100.", "relaxations with a learned potential, and not DFT (166 atoms): 3 s on one shared H100.", "rev-vdW-DF2 relaxation of a slab in our DFT code, 5 runs (166 atoms): 396 to 1,058 s each on 16 vCPUs (AMD EPYC, Intel Xeon).", "rev-vdW-DF2 single point on a slab in our DFT code, with a search for lower electronic states, 4 runs (166 to 177 atoms): 188 to 326 s each on 16 vCPUs (AMD EPYC, Intel Xeon).", "a search for a fragment's poses with the learned potential PET-MAD (107 atoms): 1,375 s on 16 vCPUs (AMD EPYC).", "a search for a step's saddles with the learned potential PET-MAD, 2 runs (107 to 177 atoms): 1,661 to 6,679 s each on 16 vCPUs (AMD EPYC, Intel Xeon).", "a search for a fragment's poses among spectators with the learned potential PET-MAD (177 atoms): 2,120 s on 16 vCPUs (Intel Xeon).", "rev-vdW-DF2 search for a saddle and its ends in our DFT code, with the learned potential PET-MAD choosing the steps (177 atoms): 1,500 s on 16 vCPUs (Intel Xeon).", "r²SCAN+rVV10 single point on a slab in our DFT code, with a search for lower electronic states, 2 runs (166 to 177 atoms): 388 to 461 s each on 16 vCPUs (Intel Xeon).", "optB88-vdW single point on a slab in our DFT code, with a search for lower electronic states, 2 runs (166 to 177 atoms): 63 to 235 s each on 16 vCPUs (Intel Xeon).", "RPBE single point on a slab in our DFT code, with a search for lower electronic states, 2 runs (166 to 177 atoms): 63 to 137 s each on 16 vCPUs (Intel Xeon).", "rev-vdW-DF2 force constants of an adsorbate by finite differences in our DFT code, 2 runs (177 atoms): 657 to 2,040 s each on 16 vCPUs (AMD EPYC, Intel Xeon)."]}